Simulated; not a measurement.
{"formula": "Ca3O2(AsO4)", "space_group": "Cmc2_1", "property": "a calculation that gave no result", "of": {"calculation": "a fit to the energies of spin orders", "settings": {"transition": "Néel"}}, "method": {"name": "a fit to the energies of spin orders, for the crystal as relaxed in r²SCAN", "program": "The DFT code for the ground state"}, "notes": ["The remaining notes are on the crystal's structure and ground state.", "Where the moments lie on non-metals, the gap in r²SCAN can be far narrower than a hybrid functional's.", "r²SCAN can choose the wrong magnetic order, or give one to a crystal that really has none."], "caution": "Some of these results are doubtful; see the notes after them.", "structure": {"cell": {"a": 9.327, "b": 11.741, "c": 5.156}, "sites": [["Ca", "4a", 0, 0.1008, 0], ["Ca", "8b", 0.195, 0.3931, 0.0358], ["As", "4a", 0, 0.3054, 0.5805], ["O", "4a", 0, 0.2943, 0.2533], ["O", "4a", 0, 0.4415, 0.692], ["O", "8b", 0.1449, 0.2423, 0.7167], ["O", "8b", 0.1625, 0.0104, 0.2698]], "relaxed_in": "r²SCAN", "starting_structure": "a calculated one from the Alexandria database"}, "ground_state": {"method": "r²SCAN", "program": "dft", "energy_above_hull_meV_per_atom": 72, "magnetic_order": "antiferromagnetic"}, "notes_on_the_results": {"notes": ["Those differ slightly, which adds to the error of any difference between the runs, and can by itself fail a check.", "The calculation in r²SCAN gave no ordering temperature. The couplings were to be fitted to the energies of collinear orders. 14 runs were made, in cells of up to 40 atoms, of which 6 are left out, for moments that changed their sizes or directions. The k-meshes have 16 to 32 points. The order's distortion, which is averaged out of the structure, is left out of these runs too. It lowers the calculated order, so the model can understate that order's stability and its ordering temperature. That leaves too few to fix the couplings, so there are no values. Spins that turn over or change size with their order don't follow a Heisenberg model.", "The remaining notes are on the crystal's structure and ground state.", "In its magnetic order, a distortion strains the crystal by up to 0.4% and shifts atoms by up to 0.06 Å, which is averaged out in the structure that is given."]}, "run_times": {"this_calculation": ["r²SCAN single point, 9 runs (spin-polarised): from 14 s to 23 s (both of those: 40 atoms, 18 k-points) on 16 vCPUs (AMD EPYC), summing to 3.0 min.", "r²SCAN single point, 7 runs (spin-polarised): from 19 s (20 atoms, 32 k-points) to 44 s (40 atoms, 16 k-points) on 4 vCPUs (AMD EPYC), summing to 4.1 min.", "r²SCAN single point, 3 runs (20 atoms, 32 k-points, spin-polarised): 63 to 89 s each on 4 vCPUs (AMD EPYC), summing to 3.8 min.", "r²SCAN single point (40 atoms, 16 k-points, spin-polarised): 37 s on 16 vCPUs (AMD EPYC).", "Together these used 89 vCPU-minutes."]}}